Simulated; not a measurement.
{"formula": "Ti5TaSn2", "space_group": "I4/mmm", "property": "Bader charges", "method": {"name": "r²SCAN, with Bader's analysis of the density", "program": "our DFT code", "known_error": "In our tests on over 100 crystals, our DFT code's and VASP's mean charges of an element differed by 0.01 e in the median, and by about 0.3 e at most, in perchlorates, where our DFT code's match a calculation with all the electrons."}, "notes": ["Sites are numbered by element in the order of the structure's list, and are given only where an element's atoms differ by 0.05 e or more.", "A Bader charge is not an oxidation state: in a salt it's usually smaller, and in an alloy it also counts how the atoms share the space.", "Our own script averages the atoms' charges, and gives any maximum of the density on a bond between two like atoms of a non-metal or metalloid to those atoms.", "Electrons between the atoms, as in an electride, count as an atom's unless the density has a maximum there.", "The values leave out spin–orbit coupling.", "The remaining notes are on the crystal's structure and ground state.", "r²SCAN can give a metal moments that are too large, or that the real one lacks, and can choose the wrong order."], "caution": "The crystal's structure or ground state is in some doubt; see the notes after the results.", "values": {"mean_charges_e": {"Ti": 0.76, "Ta": -1.32, "Sn": -1.25}, "charges_of_unlike_sites_e": {"Ti1": 0.68, "Ti2": 0.79}, "mean_basin_volumes_Å3": {"Ti": 13.4, "Ta": 25.9, "Sn": 26.1}}, "structure": {"cell": {"a": 4.857, "c": 12.275}, "sites": [["Ti", "2a", 0, 0, 0], ["Ti", "8g", 0, 0.5, 0.1194], ["Ta", "2b", 0, 0, 0.5], ["Sn", "4e", 0, 0, 0.2496]], "relaxed_in": "r²SCAN", "starting_structure": "a calculated one from the Alexandria database"}, "ground_state": {"method": "r²SCAN", "program": "our DFT code", "energy_above_hull_meV_per_atom": 69, "magnetic_order": "ferromagnetic", "kind_of_order_is_decided_in_this_method": false}, "notes_on_the_results": {"notes": ["The remaining notes are on the crystal's structure and ground state.", "The magnetic order is undecided, since the lowest states are too close to rank with confidence."]}, "run_times": {"this_property": ["Our DFT code, r²SCAN single point with Bader charges (8 atoms, 600 k-points, spin-polarised): 2.0 min on 4 vCPUs (Intel Xeon)."]}}